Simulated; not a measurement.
{"formula": "C10H26IKN2O6", "space_group": "P-1", "property": "Seebeck coefficient against doping and temperature", "of": {"carriers": "holes"}, "method": {"name": "Boltzmann equation at a constant relaxation time, on r²SCAN's bands with spin–orbit coupling and without rVV10", "program": "The DFT code and BoltzTraP2 26.3.1", "known_error": "In our only tests with gaps over 1 eV in r²SCAN, on three oxides and TiCoSb, whose gaps reach 2.2 eV, it fell short of all 14 measured coefficients, typically by a third. Our checks add no k-points between the lines that a note describes, so a value can occasionally be off by several times what they show, above all where many bands cross near an edge, as in a supercell."}, "notes": ["Each mass is that of one parabolic band with as many holes and the same conductivity or Seebeck coefficient.", "While one sign of carrier conducts, the coefficient depends on how the relaxation time changes with energy, and not on its length. The second set of values has scattering in proportion to the density of states, which in doped crystals missed measurements by more, nearly always falling short, and sometimes had the wrong sign.", "The highest power factor is sought among the dopings of 10¹⁷ to 10²¹ per cm³ that give the coefficient the carriers' own sign, and leave the Fermi level within 0.5 eV of the gap.", "Doping only moves the Fermi level in the static crystal's bands, which is crude at 10²¹ per cm³. Phonon drag and polarons are left out, and whether the crystal can be so doped or so heated isn't calculated.", "The remaining notes are on the crystal's structure and ground state.", "The gap in r²SCAN+rVV10 is typically 20 to 30% too narrow, by our tests.", "With spin–orbit coupling a gap in r²SCAN+rVV10 is usually too narrow, so it needn't be nearer the real one than the gap without."], "caution": "Some of these results are doubtful; see the notes after them.", "structure": {"cell": {"a": 5.646, "b": 5.546, "c": 13.739, "alpha": 84.82, "beta": 82.92, "gamma": 75.9}, "sites": [["K", "1a", 0, 0, 0], ["C", "2i", 0.2778, 0.6183, 0.7755], ["C", "2i", 0.3339, 0.3225, 0.6487], ["C", "2i", 0.3391, 0.7208, 0.2436], ["C", "2i", 0.4133, 0.3746, 0.3638], ["C", "2i", 0.4142, 0.917, 0.1683], ["O", "2i", 0.2579, 0.5121, 0.042], ["O", "2i", 0.2319, 0.0926, 0.1511], ["O", "2i", 0.3697, 0.1072, 0.869], ["N", "2i", 0.4623, 0.4598, 0.7058], ["H", "2i", 0.1503, 0.7515, 0.7323], ["H", "2i", 0.1828, 0.4988, 0.8241], ["H", "2i", 0.3511, 0.4556, 0.9811], ["H", "2i", 0.1995, 0.4593, 0.6095], ["H", "2i", 0.2106, 0.8153, 0.302], ["H", "2i", 0.2446, 0.2034, 0.7002], ["H", "2i", 0.2797, 0.4903, 0.4148], ["H", "2i", 0.2473, 0.6108, 0.2057], ["H", "2i", 0.2525, 0.3542, 0.0809], ["H", "2i", 0.3732, 0.7163, 0.8171], ["H", "2i", 0.3207, 0.2758, 0.3213], ["H", "2i", 0.4703, 0.2125, 0.5968], ["H", "2i", 0.4475, 0.7558, 0.5969], ["I", "1b", 0, 0, 0.5]], "relaxed_in": "r²SCAN+rVV10", "starting_structure": "a measured one from the Crystallography Open Database"}, "values": {"net_doping_per_cm3": [1e+18, 1e+19, 1e+20, 1e+21], "seebeck_coefficient_microvolt_per_K": {"300 K": [732, 533, 336, 141], "600 K": [772, 574, 375, 172], "900 K": [782, 584, 385, 180]}, "seebeck_coefficient_with_scattering_by_density_of_states_microvolt_per_K": {"300 K": [689, 491, 293, 106], "600 K": [755, 557, 358, 159], "900 K": [775, 577, 378, 175]}, "seebeck_coefficient_by_axis_microvolt_per_K": {"best conducting": {"300 K": [718, 519, 322, 138], "600 K": [774, 576, 378, 177], "900 K": [786, 588, 388, 184]}, "second": {"300 K": [752, 554, 355, 145], "600 K": [769, 571, 371, 165], "900 K": [777, 579, 380, 174]}, "third": {"300 K": [null, null, null, null], "600 K": [null, null, null, null], "900 K": [null, null, null, null]}}, "conductivity_over_relaxation_time_1e18_per_ohm_m_s": {"300 K": [0.0013, 0.013, 0.13, 1.0], "600 K": [0.00067, 0.0067, 0.066, 0.58], "900 K": [0.00045, 0.0045, 0.044, 0.39]}, "conductivity_over_relaxation_time_by_axis_1e18_per_ohm_m_s": {"best conducting": {"300 K": [0.0023, 0.023, 0.23, 1.8], "600 K": [0.0011, 0.011, 0.11, 1.0], "900 K": [0.00078, 0.0078, 0.077, 0.69]}, "second": {"300 K": [0.0016, 0.016, 0.16, 1.3], "600 K": [0.00086, 0.0086, 0.085, 0.73], "900 K": [0.00056, 0.0056, 0.055, 0.49]}, "third": {"300 K": [null, null, null, null], "600 K": [null, null, null, null], "900 K": [null, null, null, null]}}, "fermi_level_below_the_valence_band_top_eV": {"300 K": [-0.18, -0.12, -0.06, 0.01], "600 K": [-0.4, -0.28, -0.16, -0.04], "900 K": [-0.64, -0.46, -0.28, -0.09]}, "conductivity_mass_in_electron_masses": {"300 K": [22, 22, 22, 27], "600 K": [42, 42, 43, 49], "900 K": [63, 63, 64, 71]}, "seebeck_mass_in_electron_masses": {"300 K": [6.3, 6.3, 6.3, 5.6], "600 K": [4.3, 4.3, 4.3, 3.7], "900 K": [3.1, 3.1, 3.1, 2.7]}, "highest_power_factor_over_relaxation_time_1e10_W_per_m_K2_s": {"300 K": 2.3, "600 K": 1.8, "900 K": 1.3}, "doping_at_that_power_factor_per_cm3": {"300 K": 5e+20, "600 K": 7e+20, "900 K": 8e+20}, "seebeck_coefficient_at_that_power_factor_microvolt_per_K": {"300 K": 196, "600 K": 203, "900 K": 205}, "gap_of_these_bands_eV": 4.81}, "ground_state": {"method": "r²SCAN+rVV10", "program": "dft", "energy_above_hull_meV_per_atom": 115, "magnetic_order": "none"}, "notes_on_the_results": {"notes": ["The holes are so heavy that they may hop rather than move in bands, which the calculation assumes.", "The bands have a gap of 4.81 eV, against a gap of 5.07 eV without spin–orbit coupling.", "The sums count the calculated bands' states within 1.2 eV of the band edges, with BoltzTraP2's limit on the Fermi function's argument (fd._FD_XMAX) set to 60. For the second set, our script finds the mean squared velocity at each energy in bins of 0.005 meV, on up to eight randomly shifted k-meshes.", "BoltzTraP2 interpolated the bands from 587 k-points that symmetry leaves distinct, and misses further points near the edges by about 1 meV. The crystal's lattice planes lie up to 13.6 Å apart, so each k-point near a band edge was put on a line of 16 across the zone, at right angles to those planes. As a check, the sums were repeated with lines of half as many, and with a Fourier series that is smoother from one line to the next, each time with other random shifts. That changes the given tables of Seebeck coefficients and conductivities by 4% or less, with a coefficient's size taken as at least 86 μV/K and at most 500. Any that it changes by over 5%, or doesn't give, is null, as is an axis's coefficient wherever its conductivity is. So is any mass or power factor that rests on one, or itself changes by over 10%, or whose best doping isn't settled.", "The values without an axis are for grains of all orientations side by side. In so low a symmetry the axes are the conductivity's principal ones, which are found anew at each doping and temperature. It can conduct under 5% as well along the third as it does at best, so the coefficient there is of little use.", "The remaining notes are on the crystal's structure and ground state.", "The crystal's relaxation moved far from the starting structure.", "Its volume ends 6% smaller than in the measured structure from which it began. The calculation leaves out thermal and zero-point expansion."]}, "run_times": {"this_property": ["r²SCAN single point, 2 runs (46 atoms): 9 s (24 k-points) and 22 s (112 k-points) on 16 vCPUs (AMD EPYC).", "r²SCAN single point with band energies, 2 runs (46 atoms, 24 k-points): 12 s (bands at 14 k-points) and 15 s (bands at 77 k-points) on 16 vCPUs (AMD EPYC).", "r²SCAN+SOC single point with band energies, 2 runs (46 atoms, 24 k-points): 40 s (bands at 58 k-points) and 45 s (bands at 72 k-points) on 16 vCPUs (AMD EPYC).", "r²SCAN+SOC single point with band energies, 3 runs (46 atoms, 24 k-points): from 96 s (bands at 168 k-points) to 3.4 min (bands at 167 k-points) on 16 vCPUs (Intel Xeon), summing to 8.4 min.", "BoltzTraP2, band interpolation and Boltzmann transport, 3 runs (46 atoms, 12 bands): from 9 s (295 irreducible k-points) to 32 s (587 irreducible k-points) on 4 vCPUs (AMD EPYC), summing to 65 s.", "Together these used 3.0 vCPU-hours."]}}